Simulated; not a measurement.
{"formula": "NiV2Se6", "space_group": "C2/m", "property": "optical response and colour of a metal", "method": {"name": "r²SCAN+rVV10", "program": "dft", "known_error": "In our tests on 21 metals, its reflectance near 633 nm missed the measured one by 4 percentage points in the median, but by 19 to 28 in copper, TiN and AuAl₂, and in an earlier test by 38 in VN."}, "notes": ["The spectrum is that of independent particles, without local fields or spin–orbit coupling. The free electrons' damping isn't calculated, but taken as 0.1 eV. The transitions between bands are smeared by 0.1 eV, and their lifetimes, which would smooth peaks and dips, are left out.", "A reflectance is a flat surface's at normal incidence, and the colour is that of its mirror reflection in daylight. They and ε are means over polarisations. The film is free-standing and has that mean ε, and the sunlight is AM1.5G. The sphere is far smaller than the wavelength, and a value for a range is a mean over photon energy. The dip is the lowest clear local minimum from 390 to 750 nm, and its place is only rough.", "Local fields would change ε most for light polarised perpendicular to its layers.", "The lowest plasmon is taken as the first energy at which ε₁ rises through zero with an ε₂ under 2, or under 5 if that zero is sharp. The strongest peak of energy loss can lie far higher. Over 8 eV ε₁ often grazes zero, so the plasmon can be many eV wide, and another zero could have counted. Its energy hasn't been tested against measurement."], "structure": {"cell": {"a": 12.425, "b": 3.223, "c": 10.078, "beta": 117.82}, "sites": [["Ni", "2a", 0, 0, 0], ["V", "4i", 0.3261, 0, 0.713], ["Se", "4i", 0.0043, 0, 0.2312], ["Se", "4i", 0.2087, 0, 0.1236], ["Se", "4i", 0.3352, 0, 0.4587]], "relaxed_in": "r²SCAN+rVV10", "starting_structure": "a calculated one from the Alexandria database"}, "values": {"unscreened_plasma_energy_of_free_electrons_eV": 1.96, "least_unscreened_plasma_energy_over_polarisations_eV": 0.59, "polarisation_of_plasmon_and_onset": "in the direction in which the crystal conducts best", "lowest_plasmon_eV": 20.84, "interband_onset_eV": null, "reflectance_percent": {"450 nm": 42, "550 nm": 40, "633 nm": 43, "650 nm": 44}, "permittivity_at_633_nm": {"ε1": 9.1, "ε2": 14}, "dip_in_reflectance": {"wavelength_nm": 570, "reflectance_percent": 40}, "interband_ε2": {"0.5 eV": 8.1, "0.75 eV": 14, "1 eV": 14, "1.25 eV": 14, "1.5 eV": 13, "2 eV": 13, "3 eV": 14, "5 eV": 7.8}, "colour_CIELAB": {"L*": 70, "a*": 1, "b*": -1, "C*": 2}, "sunlight_absorbed_by_an_opaque_piece_percent": 57, "daylight_through_a_10_nm_film_percent": 32, "width_of_hyperbolic_range_eV": 0.06, "absorption_of_a_small_sphere_in_water_um2_per_um3": {"400 to 700 nm": 11, "700 to 1350 nm": 3.8}, "mean_interband_ε2_from_800_to_2500_nm": 13}, "ground_state": {"method": "r²SCAN+rVV10", "program": "dft", "energy_above_hull_meV_per_atom": 76, "magnetic_order": "none"}, "notes_on_the_results": {"notes": ["The free electrons' plasma energy is 1.96 eV (3.1 along b, 1.4 at 41° from c and 0.6 at 13° from a). The plasmon is given for light polarised in the direction in which the crystal conducts best. That polarisation's ε₁ first rises through zero at 0.52 eV, but with an ε₂ of 22 that is too damped to count as a plasmon. The lowest zero that is sharp, or has little loss, is the plasmon at 20.84 eV.", "Up to 8 eV, the mean ε₂ of the transitions between bands has local peaks of 17 at 0.9 eV and 15 at 2.9 eV. For light polarised in the direction in which the crystal conducts best, the ε₂ of the transitions between bands is already over 1 at 0.3 eV, the lowest energy that is looked at, so no onset is given. A clear window, in which it stays under 1 just above the plasmon, is looked for only where the plasmon lies under 5 eV.", "At 633 nm, by axis, ε is 2.1 + 13i along b, 12 + 18i at 56° from c and 13 + 10i at 28° from a. Depending on the polarisation, the reflectance runs from 38 to 48%, a contrast of 11 points by the unrounded values.", "The absorption of a small sphere of it in water has no strong, clear peak between 0.5 and 5 eV, but rises to 65 μm² per μm³ by 5 eV. The sphere's plasmon needs ε₁ near −3.5 and a small ε₂.", "From 0.3 eV, the lowest energy that is looked at, to 0.36 eV the crystal is hyperbolic: ε₁ is negative for one polarisation and positive for another, and in both larger in size than ε₂. The loss matters least at 0.30 eV, where ε is −59 + 44i along b and 11 + 3.0i at 8° from a. Its upper end is set by the negative ε₁, and just beyond it ε is −30 + 31i along b."]}, "run_times": {"this_property": ["r²SCAN+rVV10 single point with independent-particle optics (9 atoms, 400 k-points, 138 bands, k·p interpolation between the k-points): 38 s on 16 vCPUs (AMD EPYC)."]}}